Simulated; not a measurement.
{"formula": "SrPt(PO4)2", "space_group": "C2/m", "property": "effective masses", "method": {"name": "r²SCAN without spin–orbit coupling or phonons, as the bare bands' conductivity masses, averaged over each edge's carriers at 300 K", "program": "The DFT code and BoltzTraP2 26.3.1"}, "notes": ["A carrier's mass is the harmonic mean over directions.", "The distance to the next band is the least at one k-point, among the states within 0.1 eV of the edge.", "Spin–orbit coupling on its heavy atoms can change the masses markedly.", "Values are capped at 50 mₑ. A heavier mass is only rough, and the interpolation's noise can make it far too light.", "Coordinates of k are in the reciprocal axes of the conventional cell.", "The remaining notes are on the crystal's structure and ground state.", "In our tests on compounds of Rh, Ir, Pd, Pt or Au with oxygen or a halogen, the gap in r²SCAN was typically 30 to 50% narrower than HSE06's, which may itself be too wide."], "caution": "Some of these results are doubtful; see the notes after them.", "values": {"electron_mass_mₑ": 2.0, "electron_masses_by_direction_mₑ": {"along b": 0.82, "at 3° from [10−1]": 4.4, "along [101]": 23}, "electron_density_of_states_mass_mₑ": 5.1, "effective_density_of_conduction_states_at_300_K_per_cm3": 2.9e+20, "conduction_bottom_at": "zone-boundary point k = (0.5, 0.5, 0)", "distance_to_the_next_conduction_band_eV": 0.58, "hole_mass_mₑ": 3.7, "hole_masses_by_direction_mₑ": {"along b": 1.9, "along a": 3.4, "normal to the ab plane": "over 50"}, "hole_density_of_states_mass_mₑ": 6.1, "effective_density_of_valence_states_at_300_K_per_cm3": 3.8e+20, "valence_top_at": "zone-boundary point k = (1, 0, 0)", "distance_to_the_next_valence_band_eV": 0.66}, "structure": {"cell": {"a": 7.9, "b": 5.192, "c": 7.467, "beta": 93.97}, "sites": [["Sr", "2a", 0, 0, 0], ["Pt", "2c", 0, 0, 0.5], ["P", "4i", 0.3707, 0, 0.7092], ["O", "4i", 0.2497, 0, 0.541], ["O", "4i", 0.3039, 0, 0.8933], ["O", "8j", 0.0132, 0.2554, 0.2997]], "relaxed_in": "r²SCAN", "starting_structure": "a calculated one, made by putting other elements into a structure from the Materials Project or the Crystallography Open Database and relaxing it with the learned potential PET-OMat"}, "ground_state": {"method": "r²SCAN", "program": "dft", "energy_above_hull_meV_per_atom": 0, "magnetic_order": "none"}, "notes_on_the_results": {"notes": ["Holes, whose edge lies at the zone-boundary point k = (1, 0, 0): 1.93 mₑ along b, 3.44 along a and 180 normal to the ab plane, with a harmonic mean of 3.69. Their density-of-states mass, with all bands and valleys, is 6.12 mₑ. At the edge's own wavevector, the next band lies 1.07 eV lower. Among the states within 0.1 eV of the edge, that vertical distance falls to about 0.66 eV.", "The gap of these bands, 2.07 eV, is well under HSE06's with spin–orbit coupling, 3.53, so their edges may be other states than the real ones, or have other shapes."], "on_the_method": {"known_error": "We have no test on bands as narrow as its holes', whose masses depend strongly on the functional, and whose real carriers often hop as small polarons."}}, "run_times": {"this_property": ["r²SCAN single point with band energies, 2 runs (12 atoms, 64 k-points): 11 s (bands at 1 k-point) and 23 s (bands at 105 k-points) on 4 vCPUs (AMD EPYC).", "r²SCAN single point with band energies, 4 runs (12 atoms, 64 k-points): from 12 s (bands at 300 k-points) to 16 s (bands at 320 k-points) on 16 vCPUs (AMD EPYC), summing to 56 s.", "BoltzTraP2, band interpolation and Boltzmann transport (12 atoms, 3 bands, 632 irreducible k-points): 8 s on 4 vCPUs (AMD EPYC).", "Together these used 18 vCPU-minutes."]}}